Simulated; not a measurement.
{"formula": "Pd2MnGe", "space_group": "Fm-3m", "property": "orbital make-up of the electronic states", "method": {"name": "r²SCAN, with Löwdin's projections of the states", "program": "our DFT code", "known_error": "In our tests on 61 crystals, our DFT code and VASP agreed within 0.05 eV on a centre and 1 point on a share nine times in ten, but another choice of orbitals often changes a share by 10 to 60% of itself, and typically moves a centre by 0.1 eV, or by 0.3 for an early metal's d and 0.7 for a metal's p."}, "notes": ["Our DFT code projects the states on free atoms' orbitals, made orthogonal by Löwdin's method, and our own script averages over energy, so counts and shares are approximate.", "A shell's centre is the mean energy of the middle 80% of its filled states, over all its element's atoms, and its marks are the means around their 10% and 90% points. Its count includes its share of the bonds, so a formally empty shell has one too.", "Energies are from the Fermi level, and states are counted down to −12 eV, or −17 for Ge 4s and Ge 4p. A shell may have gaps between its marks, so its centre is a mean and needn't be a level. Weight in a distant band can pull a mark far out, and the centre too.", "Densities of states are of both spins, and are converged to about 5%, except beside narrow peaks and in dips. Those at the Fermi level are averaged over about 0.1 eV, so beside a steep edge they take in its tail.", "The rest of the states lies in shells that aren't named, such as most elements' outer s, or in no orbital, as between the atoms. Most metals' empty p shells aren't projected on, so their neighbours' counts and shares take in part of that weight.", "The remaining notes are on the crystal's structure and ground state.", "r²SCAN can give a metal moments that are too large, or that the real one lacks, and can choose the wrong order."], "values": {"filled_shells": {"Pd 4d": {"electrons_per_atom": 9.4, "centre_eV": -3.62, "lower_mark_eV": -5.5, "upper_mark_eV": -1.7}, "Mn 3d": {"electrons_per_atom": 5.5, "centre_eV": -3.37, "lower_mark_eV": -5.2, "upper_mark_eV": -1.6}, "Ge 4s": {"electrons_per_atom": 1.5, "centre_eV": -9.42, "lower_mark_eV": -10.7, "upper_mark_eV": -2.7}, "Ge 4p": {"electrons_per_atom": 3.1, "centre_eV": -4.06, "lower_mark_eV": -6.5, "upper_mark_eV": -0.6}}, "states_at_the_fermi_level_per_eV_per_atom": 0.41, "mean_states_per_eV_per_atom_in_ranges_from_the_fermi_level": {"−1.5 to 0 eV": 0.45, "−0.3 to 0 eV": 0.44, "0 to 0.3 eV": 0.42, "0 to 1.5 eV": 0.37}, "shares_at_the_fermi_level_percent": {"Pd 4d": 33, "Ge 4p": 31, "Mn 3d": 17, "Ge 4s": 6, "the rest": 14}, "states_at_the_fermi_level_per_eV_per_atom_of_its_element": {"Pd 4d": 0.27, "Mn 3d": 0.28, "Ge 4s": 0.097, "Ge 4p": 0.51}}, "structure": {"cell": {"a": 6.187}, "sites": [["Pd", "8c", 0.25, 0.25, 0.25], ["Mn", "4a", 0, 0, 0], ["Ge", "4b", 0.5, 0.5, 0.5]], "relaxed_in": "r²SCAN", "starting_structure": "a calculated one from the Materials Project"}, "ground_state": {"method": "r²SCAN", "program": "our DFT code", "energy_above_hull_meV_per_atom": 63, "magnetic_order": "ferromagnetic"}, "notes_on_the_results": {"notes": ["Within 1.5 eV of the Fermi level the density of states, per eV and atom and averaged over about 0.1 eV, is highest (0.78) at −0.80 eV. It stays above half of that from −1.03 to +0.42 eV. Within 1.5 eV of the Fermi level it is lowest (0.20) at −1.30 eV."]}, "run_times": {"this_property": ["Our DFT code, r²SCAN single point with density of states, 2 runs (4 atoms, 18×18×18 k-mesh for the density of states, spin-polarised): 29 s (10×10×10 k-mesh) and 41 s (15×15×15 k-mesh) on 4 vCPUs (AMD EPYC)."]}}